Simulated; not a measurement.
{"formula": "V2Mn3Al", "space_group": "Cmmm", "property": "magnetic ground state among collinear orders", "method": {"name": "r²SCAN", "program": "dft", "known_error": "On metals of V to Ni other than oxides and halides in our tests, it told rightly whether a magnet has a net moment or is an antiferromagnet in 82 of 96, made strong magnets' net moments 14% too large on average, and gave moments to 13 of 22 that have no magnetic order. Its competing phases and elements may have used any of our builds. Put on one zero, their energies agreed within 0.13 meV per atom in nine of ten, but about one magnetic run in fifty ended in another state."}, "notes": ["The moments are spins alone, and a site's is that within a sphere whose radius is about 0.4 of its atom's shortest bond.", "A label such as Mn1 counts that element's sites, in the structure's order.", "The polarisation is averaged over about 0.1 eV.", "Moments that are too large can reverse the polarisation's sign, as they do in iron.", "In our tests r²SCAN made most magnetic metals' net moments too large, a few by over half. A weak moment can be several times too large, and even a large one may not be real.", "r²SCAN's large moments on V or Mn made several metals' volumes over 5% too large in our tests."], "caution": "Some of these results are doubtful; see the notes after them.", "structure": {"cell": {"a": 4.242, "b": 12.73, "c": 3.04}, "sites": [["V", "4i", 0, 0.3374, 0], ["Mn", "2c", 0.5, 0, 0.5], ["Mn", "4j", 0, 0.1697, 0.5], ["Al", "2a", 0, 0, 0]], "relaxed_in": "r²SCAN", "starting_structure": "a calculated one from the Alexandria database"}, "values": {"magnetic_order": "ferrimagnetic", "kind_of_order_is_decided_in_this_method": true, "net_moment_μB_per_formula_unit": 4.05, "magnetisation_T": 0.57, "site_moments_μB": {"V": -2.07, "Mn1": 2.99, "Mn2": 3.11, "Al": -0.1}, "spin_polarisation_at_fermi_level_percent": 73, "list_of_orders": [{"order": "the ground state's order (spins opposed in all of the Mn1–V pairs at 2.57 Å, all of the Mn2–V pairs at 2.61 Å, none of the Mn2–Mn2 pairs at 2.95 Å and none of the Mn1–Mn1 pairs at 3.04 Å)", "energy_meV_per_magnetic_atom": 0}, {"order": "spins opposed in all of the Mn1–V pairs at 2.57 Å, 2/3 of the Mn2–V pairs at 2.61 Å, all of the Mn2–Mn2 pairs at 2.95 Å and none of the Mn1–Mn1 pairs at 3.04 Å", "energy_meV_per_magnetic_atom": 232}, {"order": "spins opposed in none of the Mn1–V pairs at 2.57 Å, all of the Mn2–V pairs at 2.61 Å, none of the Mn2–Mn2 pairs at 2.95 Å and none of the Mn1–Mn1 pairs at 3.04 Å (1.6 μB on V)", "energy_meV_per_magnetic_atom": 242}]}, "ground_state": {"method": "r²SCAN", "program": "dft", "energy_above_hull_meV_per_atom": 3}, "notes_on_the_results": {"notes": ["By their coarse meshes of k-points, the list's energies can be several meV off.", "Spins are opposed in all of the Mn1–V pairs at 2.57 Å and in all of the Mn2–V pairs at 2.61 Å.", "This is the lowest state found from 29 collinear starts. The list's distances and energies, per V or Mn atom, are from rougher runs with fewer k-points, on the structure relaxed from parallel spins. Some spins of a parallel start turned over by themselves, so there is no relaxed parallel state to compare with. The list leaves out further states, from +270 up."]}}